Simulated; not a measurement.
{"formula": "GdHSe", "space_group": "P-6m2", "property": "magnetic ordering temperature, exchange couplings and magnons", "method": {"name": "r²SCAN fit to collinear orders' energies, with a classical Monte Carlo", "program": "The DFT code and UppASD 6.0.2", "known_error": "Our tests had too few crystals with such spins to give its error."}, "notes": ["These values belong to the calculated collinear order, which may well not be the real one, and another order would have others.", "The couplings are from the energies of collinear orders, with the relaxed crystal held. 18 runs were made, in cells of up to 12 atoms. The k-meshes have 48 to 108 points.", "The model leaves out anisotropy, which can hold a collinear order against a small gain.", "The Curie–Weiss temperature is much rougher than an ordering temperature, and can have the wrong sign where couplings compete.", "A coupling's neighbours are the number of such pairs that an atom of its first site has, on average.", "With the same couplings, quantum spins S would have mean-field and Curie–Weiss temperatures (S + 1)/S times as large as these classical ones.", "The model leaves out the spins' dipolar energy, which matters where they order at a few kelvin.", "The remaining notes are on the crystal's structure and ground state.", "The gap in r²SCAN is typically 20 to 30% too narrow, by our tests.", "r²SCAN can choose the wrong magnetic order, or give one to a crystal that really has none."], "caution": "Some of these results are doubtful; see the notes after them.", "values": {"neel_temperature_K": null, "mean_field_temperature_K": null, "curie_weiss_temperature_K": -28, "model_keeps_the_order": false, "magnon_bandwidth_meV": null, "mean_spins_with_what_they_induce_μB": {"Gd": 7.0}, "chief_couplings": [{"pair": "Gd–Gd", "distance_Å": 3.88, "neighbours": 6, "spins": "67% opposed", "J_meV": -0.64}, {"pair": "Gd–Gd", "distance_Å": 3.95, "neighbours": 2, "spins": "parallel", "J_meV": -0.18}, {"pair": "Gd–Gd", "distance_Å": 5.54, "neighbours": 12, "spins": "67% opposed", "J_meV": -0.11}, {"pair": "Gd–Gd", "distance_Å": 7.8, "neighbours": 12, "spins": "67% opposed", "J_meV": -0.14}]}, "structure": {"cell": {"a": 3.882, "c": 3.954}, "sites": [["Gd", "1a", 0, 0, 0], ["H", "1c", "1/3", "2/3", 0], ["Se", "1f", "2/3", "1/3", 0.5]], "relaxed_in": "r²SCAN", "starting_structure": "a calculated one from the Materials Project"}, "ground_state": {"method": "r²SCAN", "program": "dft", "energy_above_hull_meV_per_atom": 0, "magnetic_order": "antiferromagnetic"}, "notes_on_the_results": {"notes": ["They are fitted to E = −Σ J e·e over pairs of unit vectors, so a positive J favours parallel spins. There are 6 couplings, out to 7.8 Å, which take in those of longer bonds. Of the couplings, 2 are too small to tell from none, and taken as none. The fit misses the energies by 0.10 meV per spin, where those energies span 4.5 meV per spin. So large a misfit could hide weak couplings that matter, so the results are rough.", "All of one atom's couplings add up to: Gd +1.90 meV. In such a sum each counts as positive where it favours this order. In the model, parallel spins lie 4.5 meV per spin above this order, with the structure held.", "Cooled in UppASD, the model ends in a spiral or canted state, 0.69 meV per spin below this order. That gain is 42.2% of the cooled state's energy. In that state the Gd–Gd pairs at 3.88 Å that are parallel in this order have a mean cosine of −0.50, and the Gd–Gd pairs at 5.54 Å that are opposed in this order have a mean cosine of +0.50.", "In a classical Monte Carlo (UppASD) the cooled state orders at 9.2 K, against 13 K in mean field. Since that state isn't the collinear order that was calculated, neither of its temperatures is given as a value.", "The remaining notes are on the crystal's structure and ground state.", "Learned potentials relaxed some other structures of this formula and put them higher, and DFT didn't calculate them, so one may still be lower."]}, "run_times": {"this_property": ["r²SCAN single point, 18 runs (spin-polarised): from 7 s (6 atoms, 108 k-points) to 50 s (12 atoms, 50 k-points) on 4 vCPUs (Intel Xeon), summing to 8.4 min.", "UppASD, classical Heisenberg Monte Carlo temperature scan with the model's ground state (2 spins and 32 couplings per cell, supercells of some thousands of spins): 22 s on 16 vCPUs (Intel Xeon).", "Together these used 39 vCPU-minutes."]}}